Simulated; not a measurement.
{"formula": "Cs2Hg2Te2S", "space_group": "C2/m", "property": "refractive index and optical absorption", "method": {"name": "r²SCAN+rVV10 by independent particles, moved to HSE06's gap, without excitons, local fields, phonons or spin–orbit coupling", "program": "dft", "known_error": "In our tests on 54 crystals with direct gaps over 1.2 eV, it missed the refractive index measured below the gap by 3% on average, while Abbe numbers were about a quarter too high, and absorption near the edge was often only half the measured."}, "notes": ["If p, d or f levels of Hg and Te form a band edge, spin–orbit coupling mixes them, which can brighten a weak or forbidden transition, though not one that parity forbids, and can shrink the spread between polarisations.", "The onsets share the error of HSE06's gap. In our tests on 150 semiconductors to which it gave 1 to 4 eV, HSE06 missed the measured gap by 0.3 eV on average, and was up to about 1 eV too narrow in ionic ones.", "Coordinates of k are in the reciprocal axes of the conventional cell.", "The remaining notes are on the crystal's structure and ground state.", "Without spin–orbit coupling, a narrow gap in r²SCAN+rVV10 of a compound of Sb, Te, Hg or Tl can be too wide as well as too narrow."], "caution": "Some of these results are doubtful; see the notes after them.", "values": {"refractive_index_at_long_wavelengths": 2.66, "electronic_permittivity": 7.09, "refractive_index_at_589_nm": 2.95, "refractive_index_at_589_nm_by_polarisation": {"along b": 2.79, "perpendicular to the ab plane": 2.76, "along a": 3.26}, "birefringence_at_long_wavelengths": 0.411, "birefringence_at_589_nm": 0.502, "abbe_number": null, "onset_of_direct_absorption_at_1_per_μm_eV": 1.61, "onset_above_band_gap_eV": 0.38, "onset_of_direct_absorption_at_10_per_μm_eV": 1.87, "direct_absorption_at_589_nm_per_μm": 12, "efficiency_of_an_ideal_solar_cell_0.5_μm_thick_by_direct_absorption_percent": 21.4}, "structure": {"cell": {"a": 14.773, "b": 4.686, "c": 8.94, "beta": 122.93}, "sites": [["Cs", "4i", 0.4473, 0, 0.69], ["Hg", "4i", 0.1941, 0, 0.094], ["Te", "4i", 0.1847, 0, 0.739], ["S", "2a", 0, 0, 0]], "relaxed_in": "r²SCAN+rVV10", "starting_structure": "a calculated one from the Alexandria database"}, "ground_state": {"method": "r²SCAN+rVV10", "program": "dft", "energy_above_hull_meV_per_atom": 21, "magnetic_order": "none"}, "notes_on_the_results": {"notes": ["Every transition is moved up by 0.48 eV, which makes the least direct gap 1.61 eV, as in HSE06. The band gap in HSE06 is 1.24 eV, and without phonons nothing is absorbed between the two.", "The transition across r²SCAN+rVV10's least direct gap, at a point near k = (0.95, 0, −0.15), is weak: its Kane energy 2|p|²/m is 0.56 eV, as a mean over polarisations. The first transition at that point whose mean Kane energy is 1 eV or more lies 1.24 eV higher.", "Some polarisation reaches 1 per μm at 1.61 eV, and at 1.86 eV all of them do, a spread of 0.25 eV. The first polarisation lies along b and the last at 10° from c, 90° apart.", "Up to 9 eV, the mean ε₂, smoothed by 0.1 eV, has peaks of 6.9 at 2.8 eV, 7.3 at 3.4 eV, 5.9 at 4.5 eV and 6.0 at 5.5 eV.", "Light of 589 nm lies above the direct gap, so the index there is the real part of a complex one, which we haven't tested and which can change fast with the wavelength. The mean index rises by 0.0245 from 656 to 486 nm, for an Abbe number of 79.5, which doesn't count, since the crystal absorbs at or near those wavelengths.", "Sunlight (AM1.5G) offers 38.3 mA/cm² above the band gap of 1.24 eV, of which a film 500 nm thick on a mirror, with no reflection at its front, absorbs 25.0 by direct transitions. With only the radiative loss of a perfect absorber with that gap, a film's efficiency would be 21.4%. With so indirect a gap a real film also absorbs with a phonon's help, as silicon does, and could be far more efficient.", "Spin–orbit coupling, which is left out, narrows the least direct gap by 0.16 eV, and may move the onsets by as much."]}, "run_times": {"this_property": ["HSE06 single point with band energies (7 atoms, 72 k-points, bands at 5 k-points): 39 s on 16 vCPUs (Intel Xeon).", "r²SCAN+rVV10 single point with independent-particle optics (7 atoms, 135 k-points, 93 bands, k·p interpolation between the k-points): 62 s on 4 vCPUs (Intel Xeon).", "r²SCAN+rVV10 single point with independent-particle optics (7 atoms, 135 k-points, 1 k-point for the optics, 13 empty bands): 22 s on 4 vCPUs (AMD EPYC).", "Together these used 16 vCPU-minutes."]}}